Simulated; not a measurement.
{"formula": "Nb4C3As", "space_group": "P6_3/mmc", "property": "relaxed structure and formation energy", "method": {"name": "r²SCAN", "program": "dft", "known_error": "On alloys and other crystals with few anions or none in our tests, it missed measured formation enthalpies by 0.05 eV per atom and volumes by 1.5% on average. Its competing phases and elements may have used any of our builds. Put on one zero, their energies agreed within 0.13 meV per atom in nine of ten, but about one magnetic run in fifty ended in another state."}, "notes": ["A learned potential took the relaxation's first steps, and DFT finished it. No distortion of lower symmetry was looked for, except any that an order of spins or orbitals brings, so the crystal may be unstable against one.", "The hull is built from a list of measured and predicted phases of these elements, in the same method. Most of those were relaxed by a learned potential and then loosely by DFT, which in a few left the potential's cell as it was.", "In our tests the cohesive energies of 22 transition metals missed by 0.4 eV per atom on average, and a compound carries its elements' errors in proportion.", "The states at the Fermi level are averaged over about 0.1 eV.", "A label such as Nb1 counts that element's sites, in the structure's order.", "Our list of phases has no other structure of this formula, so none was compared."], "structure": {"cell": {"a": 3.227, "c": 22.591}, "sites": [["Nb", "4e", 0, 0, 0.1655], ["Nb", "4f", "1/3", "2/3", 0.0589], ["C", "2a", 0, 0, 0], ["C", "4f", "1/3", "2/3", 0.6137], ["As", "2c", "1/3", "2/3", 0.25]], "relaxed_in": "r²SCAN", "before_relaxation": {"source": "a calculated one from the Open Quantum Materials Database", "space_group": "P6_3/mmc", "cell": {"a": 3.234, "c": 22.81}, "sites": [["Nb", "4e", 0, 0, 0.1649], ["Nb", "4f", "1/3", "2/3", 0.0585], ["C", "2a", 0, 0, 0], ["C", "4f", "1/3", "2/3", 0.6134], ["As", "2c", "1/3", "2/3", 0.25]]}}, "values": {"formation_energy_eV_per_atom": -0.676, "energy_above_hull_meV_per_atom": 22, "cohesive_energy_eV_per_atom": 7.11, "band_gap_eV": 0.0, "states_at_fermi_level_per_eV_per_atom": 0.24, "unenhanced_sommerfeld_coefficient_mJ_per_K2_per_mol_of_atoms": 0.56, "density_g_per_cm3": 7.87, "volume_Å3_per_atom": 12.73, "magnetic_order": "none", "dimensions_of_bonding": 3, "is_polar": false, "nearest_neighbours_Å": {"Nb–C": 2.2, "Nb–As": 2.67}, "neighbours": {"Nb1": "3 C at 2.20 Å, 3 As at 2.67 Å and 9 Nb (3 at 3.04 and 6 at 3.23 Å) [NbC₃As₃ octahedron, angles 74 to 95°]", "Nb2": "6 C (3 at 2.24 and 3 at 2.29 Å) and 12 Nb (3 at 3.04, 6 at 3.23 and 3 at 3.25 Å) [NbC₆ octahedron]", "C1": "6 Nb at 2.29 Å", "C2": "6 Nb (3 at 2.20 and 3 at 2.24 Å)", "As": "6 Nb at 2.67 Å"}, "lowest_mixture_of_other_formulas": [{"formula": "Nb2CAs", "space_group": "P6_3/mmc", "share_of_atoms": 0.5, "formation_energy_eV_per_atom": -0.753, "structure_is_from": "the Materials Project"}, {"formula": "Nb6C5", "space_group": "P3_112", "share_of_atoms": 0.458, "formation_energy_eV_per_atom": -0.702, "structure_is_by_analogy": true}, {"formula": "C", "share_of_atoms": 0.042}], "energy_above_that_mixture_meV_per_atom": 22}, "notes_on_the_results": {"notes": ["Through its 3 C and 3 As, Nb1 shares a face with 1 Nb, edges with 9 Nb, and corners with 9 Nb (Nb–C/As–Nb 139 to 179°). Through its 6 C, Nb2 shares edges with 12 Nb, and corners with 6 Nb (Nb–C–Nb 179 to 180°).", "The formation energy is relative to bcc Nb, graphite and black As (not its usual form).", "No lower state came from starting with parallel spins.", "Its electrons could fill whole bands, but these overlap the next by at least 1.69 eV."]}, "run_times": {"relaxation_and_ground_state": ["The learned potential PET-MAD, first guess at the structure, which DFT may not use (16 atoms): 12 s on 4 vCPUs (Intel Xeon).", "r²SCAN single point, 5 runs (16 atoms): from 11 s (49 k-points, spin-polarised) to 27 s (242 k-points, spin-polarised, light settings) on 4 vCPUs (AMD EPYC), summing to 86 s.", "r²SCAN relaxation, 2 runs (16 atoms): 12 s (288 k-points, 6 steps) and 17 s (675 k-points, 4 steps) on 16 vCPUs (AMD EPYC).", "r²SCAN single point with band energies (16 atoms, 288 k-points, bands at 106 k-points): 11 s on 16 vCPUs (AMD EPYC).", "Together these used 17 vCPU-minutes."]}}